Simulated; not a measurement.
{"formula": "Mg2Pt3Si", "space_group": "R-3m", "property": "relaxed structure and formation energy", "method": {"name": "r²SCAN", "program": "our DFT code", "known_error": "On alloys and other crystals with few anions or none in our tests, it missed measured formation enthalpies by 0.05 eV per atom and volumes by 1.5% on average. Its competing phases and elements may have used any of our builds. Put on one zero, their energies agreed within 0.13 meV per atom in nine of ten, but about one magnetic run in fifty ended in another state."}, "notes": ["A learned potential took the relaxation's first steps, and DFT finished it. No distortion of lower symmetry was looked for, except any that an order of spins or orbitals brings, so the crystal may be unstable against one.", "The values with spin–orbit coupling rest on a further run, with no atom moved. All the others leave it out. In our tests on six compounds, our DFT code and VASP differed by 0.01 eV per atom on average in the coupling's effect on the formation energy.", "The hull is built from a list of measured and predicted phases of these elements, in the same method. Most of those were relaxed by a learned potential and then loosely by DFT, which in a few left the potential's cell as it was.", "In our tests the cohesive energies of 22 transition metals missed by 0.4 eV per atom on average, and a compound carries its elements' errors in proportion.", "The states at the Fermi level are averaged over about 0.1 eV.", "The formation energy is relative to hcp Mg, fcc Pt and diamond Si.", "Our list of phases has no other structure of this formula, so none was compared."], "values": {"formation_energy_eV_per_atom": -0.87, "energy_above_hull_meV_per_atom": 0, "cohesive_energy_eV_per_atom": 5.06, "band_gap_eV": 0.0, "states_at_fermi_level_per_eV_per_atom": 0.24, "unenhanced_sommerfeld_coefficient_mJ_per_K2_per_mol_of_atoms": 0.57, "density_g_per_cm3": 11.44, "volume_Å3_per_atom": 16.02, "magnetic_order": "none", "formation_energy_with_spin_orbit_eV_per_atom": -0.847, "band_gap_with_spin_orbit_eV": 0.0, "states_at_fermi_level_with_spin_orbit_per_eV_per_atom": 0.18, "dimensions_of_bonding": 3, "is_polar": false, "nearest_neighbours_Å": {"Pt–Si": 2.45, "Mg–Pt": 2.81}, "neighbours": {"Mg": "9 Pt (3 at 2.81 and 6 at 3.07 Å), 4 Mg (1 at 2.86 and 3 at 3.26 Å) and 3 Si at 3.17 Å", "Pt": "2 Si at 2.45 Å (180° apart), 4 Pt at 2.72 Å and 6 Mg (2 at 2.81 and 4 at 3.07 Å)", "Si": "6 Pt at 2.45 Å and 6 Mg at 3.17 Å [distorted icosahedron]"}, "lowest_mixture_of_other_formulas": [{"formula": "MgPt", "space_group": "P4/mmm", "share_of_atoms": 0.518, "formation_energy_eV_per_atom": -0.912, "structure_is_by_analogy": true}, {"formula": "Mg4Pt7Si6", "space_group": "Im-3m", "share_of_atoms": 0.315, "formation_energy_eV_per_atom": -0.824, "structure_is_by_analogy": true}, {"formula": "Pt2Si", "space_group": "I4/mmm", "share_of_atoms": 0.167, "formation_energy_eV_per_atom": -0.769, "structure_is_from": "the Materials Project"}], "energy_above_that_mixture_meV_per_atom": -10}, "structure": {"cell": {"a": 5.43, "c": 11.291}, "sites": [["Mg", "6c", 0, 0, 0.3734], ["Pt", "9d", 0.5, 0, 0.5], ["Si", "3a", 0, 0, 0]], "relaxed_in": "r²SCAN", "before_relaxation": {"source": "a calculated one from the Alexandria database", "space_group": "R-3m", "cell": {"a": 5.462, "c": 11.42}, "sites": [["Mg", "6c", 0, 0, 0.3736], ["Pt", "9d", 0.5, 0, 0.5], ["Si", "3a", 0, 0, 0]]}}, "notes_on_the_results": {"notes": ["The relaxed crystal is itself among the listed phases, one built by analogy with a form of Mg₂Ni₃Si.", "No lower state came from starting with parallel spins.", "It has no gap, as the valence and conduction bands overlap, by at least 0.53 eV.", "With spin–orbit coupling it has no gap, as the valence and conduction bands overlap by at least 0.22 eV. Without it there is none, as they overlap by at least 0.53 eV. The two overlaps come from different k-points, so a change in them needn't all be the coupling's."]}, "run_times": {"relaxation_and_ground_state": ["The learned potential PET-MAD, first guess at the structure, which DFT may not use (6 atoms): 9 s on 4 vCPUs (AMD EPYC).", "Our DFT code, r²SCAN single point, 5 runs (6 atoms): from 6 s (7×7×7 k-mesh, light settings) to 10 s (10×10×10 k-mesh) on 4 vCPUs (AMD EPYC), summing to 40 s.", "Our DFT code, r²SCAN relaxation (6 atoms, 500 k-points, 3 steps): 11 s on 4 vCPUs (AMD EPYC).", "Our DFT code, r²SCAN single point with band energies, 3 runs (6 atoms, 8×8×8 k-mesh): from 7 s (bands at 40 k-points) to 15 s (bands at 241 k-points) on 4 vCPUs (AMD EPYC), summing to 30 s.", "Our DFT code, r²SCAN single point with band energies (6 atoms, 8×8×8 k-mesh, bands at 909 k-points): 13 s on 16 vCPUs (AMD EPYC).", "Our DFT code, r²SCAN single point with density of states (6 atoms, 6×6×6 k-mesh, 12×12×12 k-mesh for the density of states): 9 s on 4 vCPUs (AMD EPYC).", "Our DFT code, r²SCAN+SOC single point with density of states (6 atoms, 6×6×6 k-mesh, 12×12×12 k-mesh for the density of states): 12 s on 16 vCPUs (AMD EPYC).", "Our DFT code, r²SCAN+SOC single point with band energies (6 atoms, 6×6×6 k-mesh, bands at 11 k-points): 11 s on 4 vCPUs (AMD EPYC).", "Together these used 14 vCPU-minutes."]}}